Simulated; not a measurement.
{"formula": "Cu2MgIn2S5", "space_group": "Cm", "property": "lattice thermal conductivity", "of": {"temperature_K": 300}, "method": {"name": "the phonons' Boltzmann equation with three-phonon, four-phonon and isotope scattering, and wave-like tunnelling between branches, on forces from r²SCAN", "program": "The DFT code, phono3py 4.13 and FourPhonon 1.3, with our own scripts for the force constants", "known_error": "In our test of r²SCAN near 300 K on 44 crystals that are bonded in three dimensions, it lay typically 13% above single crystals' measured values and 50% above polycrystals', and one in ten was off by a factor of 2."}, "notes": ["The crystal is taken as perfectly ordered, and any mixing of its elements on one kind of site, as in a solid solution, would usually lower the conductivity, and greatly if their masses differ widely.", "The conductivity is a mean over directions, for the perfect lattice as it is at 0 K, whether or not that survives to this temperature.", "The force constants were fitted to the forces in 142 randomly displaced supercells, with Born charges found by perturbation theory with r²SCAN.", "The strongest bonds set the cubic forces' share, which says little of a loosely held atom.", "The carriers' medians are weighted by the heat that each mode carries, and that of the free path needn't be the product of the other two. These medians follow whichever modes still carry the heat, so more scattering can raise them.", "Branches are counted from the lowest at each wavevector.", "The phonons' mesh has 990 wavevectors, and a listed mode's share of the heat is that of all its equivalent wavevectors together. The modes nearest Γ also stand for the longer waves that the mesh misses, so their shares, and those of the lowest frequencies, depend on the mesh. The four-phonon rates are sampled at random, so the lifetime and share of a mode that is scattered mostly that way can be far off.", "Tunnelling between branches is in the conductivity, and is left out of the shares of the heat and of the medians.", "The grains' walls are taken to scatter every phonon. The values by axis within one grain have the bulk crystal's tunnelling.", "An element's sites are numbered in the order in which the structure lists them.", "Wavevectors q are in the reciprocal axes of the conventional cell.", "The remaining notes are on the crystal's structure and ground state.", "r²SCAN puts Cu's and Ag's filled d levels too high, so such a compound's gap is typically 0.6 to 1.1 eV too narrow, and can close."], "structure": {"cell": {"a": 20.493, "b": 3.955, "c": 5.513, "beta": 105.53}, "sites": [["Cu", "2a", 0, 0, 0], ["Cu", "2a", 0.1956, 0, 0.1993], ["Mg", "2a", 0.4039, 0, 0.4137], ["In", "2a", 0.596, 0, 0.6058], ["In", "2a", 0.7974, 0, 0.8161], ["S", "2a", 0.0983, 0, 0.3319], ["S", "2a", 0.2946, 0, 0.5332], ["S", "2a", 0.4984, 0, 0.7833], ["S", "2a", 0.6975, 0, 0.9841], ["S", "2a", 0.904, 0, 0.1547]], "relaxed_in": "r²SCAN", "starting_structure": "a calculated one, made by putting other elements into a structure from the Materials Project or the Crystallography Open Database and relaxing it with the learned potential PET-OMat"}, "values": {"conductivity_W_per_m_K": 5.6, "conductivity_by_axis_W_per_m_K": {"a": 5.2, "b": 6.3, "c": 5.2}, "isotopically_pure_conductivity_W_per_m_K": 5.6, "conductivity_in_100_nm_grains_W_per_m_K": 2.6, "conductivity_by_axis_within_one_100_nm_grain_W_per_m_K": {"a": 2.1, "b": 3.4, "c": 2.1}, "frequency_below_which_heat_is_carried_in_100_nm_grains_cm-1": {"50%": 44, "90%": 93}, "percent_of_heat_by_the_lowest_three_branches_in_100_nm_grains": 73, "lattice_thermal_diffusivity_mm2_per_s": 3.2, "isochoric_heat_capacity_MJ_per_m3_K": 1.75, "heat_carriers": {"median_free_path_nm": 150, "median_speed_km_per_s": 2.4, "median_lifetime_ps": 54, "percent_of_heat_capacity_that_carries_half_the_heat": 0.41}, "frequency_below_which_heat_is_carried_cm-1": {"50%": 33, "90%": 61}, "percent_of_heat_by_frequency_cm-1": {"0 to 20": 18, "20 to 30": 27, "30 to 40": 20, "40 to 50": 15, "50 to 60": 10, "60 to 70": 3, "70 to 80": 1, "80 to 90": 1, "over 90": 5}, "percent_of_heat_by_branch": {"1": 34, "2": 34, "3": 19, "4": 5, "5": 1, "6": 1, "7 to 30": 7}, "modes_that_carry_the_most_heat": [{"branch": 3, "at": "q = (0, 1/15, 0)", "equivalent_wavevectors": 2, "frequency_cm-1": 29, "speed_km_per_s": 5.0, "lifetime_ps": 88, "percent_of_heat": 3.0}, {"branch": 3, "at": "q = (1/3, 0, 0)", "equivalent_wavevectors": 2, "frequency_cm-1": 28, "speed_km_per_s": 4.8, "lifetime_ps": 87, "percent_of_heat": 2.6}, {"branch": 3, "at": "q = (0, 0, 1/11)", "equivalent_wavevectors": 2, "frequency_cm-1": 27, "speed_km_per_s": 4.7, "lifetime_ps": 90, "percent_of_heat": 2.5}, {"branch": 2, "at": "q = (0, 1/15, 1/11)", "equivalent_wavevectors": 4, "frequency_cm-1": 21, "speed_km_per_s": 3.1, "lifetime_ps": 120, "percent_of_heat": 2.5}, {"branch": 2, "at": "q = (0, 0, 1/11)", "equivalent_wavevectors": 2, "frequency_cm-1": 15, "speed_km_per_s": 2.7, "lifetime_ps": 240, "percent_of_heat": 2.2}, {"branch": 2, "at": "q = (1/3, 1/15, 0)", "equivalent_wavevectors": 4, "frequency_cm-1": 23, "speed_km_per_s": 2.7, "lifetime_ps": 130, "percent_of_heat": 2.1}, {"branch": 1, "at": "q = (0, 0, 1/11)", "equivalent_wavevectors": 2, "frequency_cm-1": 15, "speed_km_per_s": 2.8, "lifetime_ps": 220, "percent_of_heat": 2.1}, {"branch": 2, "at": "q = (1/3, 0, 0)", "equivalent_wavevectors": 2, "frequency_cm-1": 17, "speed_km_per_s": 3.0, "lifetime_ps": 180, "percent_of_heat": 2.1}], "heat_capacity_weighted_anharmonic_linewidth_percent_of_frequency": 2.9, "cubic_forces_at_classical_thermal_displacements_percent_of_harmonic": 22, "four_phonon_percent_of_heat_carrying_phonons_scattering": 17, "tunnelling_percent_of_conductivity": 3}, "ground_state": {"method": "r²SCAN", "program": "dft", "energy_above_hull_meV_per_atom": 23, "magnetic_order": "none"}, "notes_on_the_results": {"notes": ["The conductivity would be 20% higher without four-phonon scattering, and unchanged in the relaxation-time approximation.", "Our own correction for the longest sound waves, which phono3py's mesh samples poorly, gives 16% of the conductivity.", "Tunnelling isn't calculated again for the mean values without four-phonon scattering, with one isotope of each element and in grains, but is held at 0.15 W/(m K).", "By the fitted force constants, the lowest optical mode at Γ is 47 cm⁻¹, moving the atoms mostly along b, with 63% of its kinetic energy on In (39% on In2 and 24% on In1), 20% on S and 15% on Cu (14% on Cu1); and the lowest mode of the waves that double the cell, at the zone-boundary point q = (1, 0, 0), is 27 cm⁻¹, moving the atoms mostly along b, with 48% of its kinetic energy on In (30% on In1 and 19% on In2), 26% on Cu (19% on Cu2) and 25% on S. Under 40 cm⁻¹ the fit can be off by tens of cm⁻¹, and can hide a weak instability.", "A separate calculation of its harmonic spectrum, by frozen waves, found no imaginary mode at its own wavevectors."]}, "run_times": {"this_property": ["Drawing of randomly displaced supercells: 2 s on 4 vCPUs (Intel Xeon).", "r²SCAN single point, 72 runs: from 11 s (40 atoms, 16 k-points) to 2.3 min (50 atoms, 28 k-points) on 16 vCPUs, summing to 36 min.", "r²SCAN single point, 37 runs: from 3 s (40 atoms, 36 k-points) to 4 s (50 atoms, 48 k-points) on one H100 GPU, summing to 2.2 min.", "r²SCAN single point, 37 runs: from 31 s (30 atoms, 28 k-points) to 5.0 min (50 atoms, 48 k-points) on 4 vCPUs, summing to 54 min.", "r²SCAN DFPT permittivity and Born charges with their ground state (10 atoms, 192 k-points, further k-points of its own for the field's response): 7 s on one H100 GPU.", "phono3py and FourPhonon, phonon Boltzmann transport with three-phonon scattering and randomly sampled four-phonon processes, after a fit of force constants to given forces (10 atoms, 990 three-phonon q-points): 7.5 min on 16 vCPUs (AMD EPYC).", "Together these used 15 vCPU-hours and 2.3 min of an H100."]}}